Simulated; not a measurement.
{"material": "amorphous SiO₂/largely crystalline HfO₂ with an oxide layer of 75% Ge and 25% Ba", "family": "dipole layers between amorphous silica and largely crystalline hafnia", "design": {"dopant": "Ba", "codopant": "Ge", "share": 75}, "added_cations_1e14_per_cm2": {"Ba": 1.81, "Ge": 5.44}, "method": "Learned potentials made this structure. NEP89 quenched the two films, and PET-MAD relaxed them, and then, with every mass set to 25 u, melted the middle of the stack at 5000 K, held it at 3200 K for 4.5 ps, cooled it to 1400 K in 9 ps and then to 100 K, and relaxed it. r²SCAN at 500 eV (PAW, Γ point, dipole correction) then relaxed it for up to 12 steps, towards 0.12 eV/Å. Atoms tagged 0 stayed where the potentials put them, and those tagged 2 moved as one body. The undoped stacks' and crystalline oxides' values were calculated beforehand in the DFT code, with the same PAW files. A threshold shift is the vacuum step of a blank, which is the same stack with a layer of HfO₂, less this stack's.", "check_against_measurements": "This method missed its check: for six elements, differences between mean shifts were 0.32 V off, where 0.25 was allowed and predicting no change gives 0.44. That supports a large change's direction, and not its size. The other quantities are unchecked. No measured shift was compared for Ba. No measured shift was compared for Ge.", "limits": "There is no silicon channel, gate metal or fixed charge, and the layer was put at the interface by hand. The potentials have no explicit long-range electrostatics. PET-MAD's energies favour large dipoles more than r²SCAN's do, so it probably exaggerates differences between layers. The slab's free faces can set its gap. The melt's height is fixed by an assumed volume for each oxide, which the added thickness mostly repeats.", "note": "This is one small glass. Its step scatters from glass to glass by 0.6 to 1.2 V, depending on the layer, so only the mean of many is a prediction. A state's shares are as the DFT code divides it among the atoms, and another division would give other shares.", "zero_of_the_shifts": "The blank only adds HfO₂ to HfO₂, which should shift nothing, yet its vacuum step lies 0.26 ± 0.05 V from that of the stack with no layer, for an unknown cause. So the zero of these shifts is unsure by about that much, and those from the blank were mostly more negative than the measured ones.", "threshold_shift_of_all_cells_V": {"mean": -0.513, "standard_error": 0.077, "cells": 126, "mean_from_the_stack_with_no_layer": -0.243}, "r2SCAN": {"vacuum_step_hafnia_less_silica_eV": -0.26, "slab_gap_eV": 3.343, "highest_filled_state_shares": {"O": 0.95, "Si": 0.0, "Hf": 0.04, "Ba": 0.0, "Ge": 0.01}, "lowest_empty_state_shares": {"O": 0.64, "Si": 0.08, "Hf": 0.04, "Ba": 0.03, "Ge": 0.22}, "threshold_shift_V": -0.756, "largest_force_left_eV_per_angstrom": 0.098, "dopants": {"Ba": {"effective_coordination_number": 4.08, "oxygen_bond_angstrom": 2.616, "share_of_its_oxygens_on_Si": 0.55, "share_of_its_oxygens_on_Hf": 0.27}, "Ge": {"effective_coordination_number": 4.07, "oxygen_bond_angstrom": 1.778, "share_of_its_oxygens_on_Si": 0.19, "share_of_its_oxygens_on_Hf": 0.57}}, "Si_O_Si_bridges": 45, "oxygens_on_one_Si": 6, "O_O_bonds": 0}, "structure_from_the_learned_potentials": {"cell_angstrom": [10.5, 10.5, 30.0], "elements": "O Si O O O Si Si Si Si O O Si O O O O Si O O O O O O Si O Si O O O O O Si O O O O Si O O Si O O Si O Si Si O O O Si Si Si Si O Si Si O Si O O O Si Si O O O O O O O O O O Hf O O O Hf Hf Hf O O O Hf O O O O Hf Hf Hf Hf O Hf Hf O O O O O Hf Hf O O O Hf Hf Hf O O O O O O O Hf O O O O O O O Hf O O Hf Hf Hf O O Hf O O O O Hf O O O O O O Hf O Ba Ge O Ba Ge Ge O O O Ge Ge O O O O O O O O Ge O", "tags": "1001110111111100000110001101011101111010101110000101000111010000011100012222111221212111111121221122212122212222111211122112121221112211221122121111111111111111111111", "positions_angstrom": [[4.339, 9.559, 12.399], [4.524, 10.298, 6.163], [1.972, 4.996, 6.709], [3.205, 10.447, 10.137], [1.334, 5.116, 13.604], [4.961, 2.061, 11.48], [3.104, 3.962, 7.279], [0.276, 6.272, 14.016], [5.527, 8.751, 11.604], [0.329, 8.319, 10.992], [9.277, 5.978, 13.448], [0.526, 8.909, 12.492], [3.593, 1.473, 12.169], [4.985, 5.398, 10.805], [4.598, 0.019, 7.801], [3.506, 0.895, 5.5], [0.924, 6.164, 7.174], [7.426, 4.479, 6.556], [9.435, 8.549, 8.873], [3.137, 5.341, 15.61], [6.994, 9.405, 11.896], [1.912, 10.171, 7.105], [0.801, 6.593, 8.743], [9.848, 1.529, 6.507], [0.928, 7.656, 13.444], [7.945, 5.187, 13.983], [3.828, 8.836, 5.939], [5.98, 0.966, 10.809], [4.62, 3.964, 6.612], [2.487, 3.015, 14.277], [9.26, 6.322, 10.452], [10.233, 7.405, 9.742], [3.237, 8.404, 8.457], [5.884, 2.865, 12.541], [0.132, 9.01, 16.011], [3.957, 5.092, 13.191], [3.172, 10.462, 11.754], [7.57, 10.186, 7.756], [6.626, 5.43, 13.067], [2.565, 8.672, 6.983], [9.886, 9.754, 13.295], [9.697, 3.078, 6.914], [7.514, 3.011, 12.427], [5.281, 7.357, 12.354], [5.204, 5.736, 12.371], [2.15, 1.126, 6.383], [9.974, 0.565, 7.82], [9.91, 5.659, 6.79], [6.497, 2.114, 7.143], [4.696, 4.353, 9.617], [7.138, 0.727, 6.573], [7.438, 0.346, 11.26], [8.919, 4.444, 7.262], [8.658, 4.427, 8.88], [4.135, 9.626, 9.086], [9.178, 4.663, 10.377], [5.263, 8.86, 10.003], [2.774, 4.615, 14.235], [6.092, 4.233, 8.758], [1.729, 10.044, 12.325], [2.488, 2.455, 7.279], [8.942, 10.105, 8.638], [6.124, 3.7, 7.215], [1.508, 7.546, 6.5], [8.492, 1.073, 5.728], [7.907, 3.984, 11.213], [8.557, 0.195, 10.111], [0.005, 3.957, 10.83], [3.309, 4.565, 8.744], [6.03, 0.002, 5.627], [0.724, 1.404, 5.65], [4.38, 2.928, 10.293], [3.659, 2.826, 22.682], [5.41, 3.943, 22.964], [0.163, 5.353, 22.482], [5.403, 5.314, 24.432], [0.139, 9.403, 18.985], [7.056, 0.607, 20.495], [8.869, 8.297, 19.251], [7.162, 1.36, 24.073], [7.16, 0.103, 22.491], [0.25, 1.682, 18.768], [1.908, 0.063, 24.445], [7.337, 5.415, 20.368], [7.157, 8.077, 22.674], [5.526, 9.444, 20.653], [1.968, 9.509, 20.84], [0.147, 4.168, 18.797], [2.002, 8.28, 19.16], [3.732, 0.527, 20.388], [0.144, 5.481, 20.285], [1.863, 2.941, 18.896], [3.648, 5.354, 22.482], [8.965, 2.751, 18.842], [8.913, 3.941, 22.966], [8.906, 5.316, 24.433], [3.013, 4.925, 18.475], [5.408, 4.765, 20.684], [8.915, 0.064, 24.443], [5.41, 0.064, 24.446], [5.407, 9.194, 22.973], [3.536, 5.568, 20.393], [3.656, 0.102, 22.49], [5.97, 9.349, 16.882], [0.162, 2.826, 22.684], [3.653, 6.605, 24.067], [1.91, 3.944, 22.97], [0.207, 0.392, 20.35], [0.161, 0.104, 22.485], [0.156, 8.078, 22.677], [5.413, 2.506, 24.493], [1.902, 7.757, 24.497], [8.922, 4.17, 20.848], [1.726, 6.762, 20.479], [5.35, 1.45, 21.009], [3.661, 1.357, 24.073], [5.034, 6.836, 17.089], [8.482, 7.521, 17.228], [8.995, 6.732, 20.507], [1.912, 2.506, 24.5], [5.408, 7.754, 24.495], [0.178, 6.243, 15.629], [8.234, 3.576, 13.765], [7.155, 6.607, 24.062], [2.844, 0.36, 15.186], [7.152, 5.352, 22.478], [5.402, 8.618, 18.746], [8.908, 9.194, 22.97], [0.162, 1.355, 24.073], [6.868, 2.384, 19.264], [8.452, 1.484, 17.4], [6.867, 5.834, 17.272], [7.164, 2.827, 22.679], [8.903, 7.756, 24.494], [7.367, 9.877, 18.776], [1.934, 4.211, 20.769], [1.906, 9.194, 22.97], [3.655, 8.077, 22.683], [5.78, 1.412, 16.907], [8.926, 1.495, 20.478], [1.906, 5.314, 24.444], [8.911, 2.507, 24.5], [8.855, 9.477, 20.887], [0.156, 6.608, 24.067], [1.984, 1.534, 20.466], [4.035, 8.862, 15.29], [3.429, 6.047, 17.191], [3.94, 2.236, 18.916], [0.553, 2.338, 12.442], [9.791, 10.259, 15.072], [1.952, 1.739, 15.516], [0.165, 7.06, 18.449], [2.464, 7.521, 17.221], [7.962, 4.722, 18.529], [7.179, 0.264, 16.986], [5.498, 2.642, 18.139], [3.609, 9.725, 18.752], [6.815, 7.069, 19.147], [7.605, 5.522, 15.486], [8.09, 10.274, 15.444], [8.089, 1.478, 12.247], [0.222, 1.284, 15.009], [5.574, 4.258, 17.459], [1.979, 2.682, 16.924], [10.187, 7.458, 16.766], [3.981, 7.3, 19.537]]}, "structure_after_r2SCAN": {"cell_angstrom": [10.5, 10.5, 30.0], "elements": "O Si O O O Si Si Si Si O O Si O O O O Si O O O O O O Si O Si O O O O O Si O O O O Si O O Si O O Si O Si Si O O O Si Si Si Si O Si Si O Si O O O Si Si O O O O O O O O O O Hf O O O Hf Hf Hf O O O Hf O O O O Hf Hf Hf Hf O Hf Hf O O O O O Hf Hf O O O Hf Hf Hf O O O O O O O Hf O O O O O O O Hf O O Hf Hf Hf O O Hf O O O O Hf O O O O O O Hf O Ba Ge O Ba Ge Ge O O O Ge Ge O O O O O O O O Ge O", "tags": "1001110111111100000110001101011101111010101110000101000111010000011100012222111221212111111121221122212122212222111211122112121221112211221122121111111111111111111111", "positions_angstrom": [[4.444, 9.587, 12.362], [4.524, 10.298, 6.163], [1.972, 4.996, 6.709], [3.266, 10.491, 10.135], [1.604, 5.172, 13.587], [5.075, 2.128, 11.513], [3.104, 3.962, 7.279], [0.525, 6.32, 13.969], [5.622, 8.796, 11.555], [0.388, 8.367, 10.953], [9.556, 5.942, 13.369], [0.65, 8.956, 12.451], [3.727, 1.5, 12.193], [5.092, 5.476, 10.754], [4.598, 0.019, 7.801], [3.506, 0.895, 5.5], [0.924, 6.164, 7.174], [7.426, 4.479, 6.556], [9.435, 8.549, 8.873], [3.419, 5.496, 15.576], [7.083, 9.45, 11.858], [1.912, 10.171, 7.105], [0.801, 6.593, 8.743], [9.848, 1.529, 6.507], [1.124, 7.693, 13.341], [8.162, 5.271, 13.915], [3.828, 8.836, 5.939], [6.082, 1.047, 10.809], [4.62, 3.964, 6.612], [2.807, 3.114, 14.254], [9.3, 6.33, 10.449], [10.259, 7.428, 9.75], [3.237, 8.404, 8.457], [6.017, 2.933, 12.552], [0.504, 9.158, 15.938], [4.216, 5.146, 13.167], [3.277, 10.511, 11.76], [7.57, 10.186, 7.756], [6.877, 5.516, 12.938], [2.565, 8.672, 6.983], [10.033, 9.784, 13.284], [9.697, 3.078, 6.914], [7.654, 3.021, 12.472], [5.446, 7.41, 12.316], [5.415, 5.797, 12.314], [2.15, 1.126, 6.383], [9.974, 0.565, 7.82], [9.91, 5.659, 6.79], [6.497, 2.114, 7.143], [4.711, 4.396, 9.624], [7.138, 0.727, 6.573], [7.527, 0.405, 11.27], [8.919, 4.444, 7.262], [8.658, 4.427, 8.88], [4.135, 9.626, 9.086], [9.283, 4.671, 10.341], [5.31, 8.889, 9.962], [3.058, 4.712, 14.239], [6.092, 4.233, 8.758], [1.824, 10.106, 12.28], [2.488, 2.455, 7.279], [8.942, 10.105, 8.638], [6.124, 3.7, 7.215], [1.508, 7.546, 6.5], [8.492, 1.073, 5.728], [8.104, 3.926, 11.228], [8.612, 0.244, 10.094], [0.168, 4.018, 10.68], [3.309, 4.565, 8.744], [6.03, 0.002, 5.627], [0.724, 1.404, 5.65], [4.417, 3.005, 10.367], [4.123, 3.107, 22.631], [5.873, 4.224, 22.912], [0.627, 5.634, 22.43], [5.867, 5.595, 24.381], [0.588, 9.637, 18.934], [7.513, 0.874, 20.454], [9.315, 8.547, 19.2], [7.626, 1.641, 24.022], [7.624, 0.384, 22.44], [0.683, 1.909, 18.718], [2.372, 0.344, 24.394], [7.787, 5.662, 20.312], [7.621, 8.358, 22.623], [5.985, 9.702, 20.61], [2.42, 9.764, 20.782], [0.599, 4.403, 18.733], [2.448, 8.521, 19.103], [4.172, 0.783, 20.341], [0.589, 5.72, 20.227], [2.3, 3.158, 18.827], [4.112, 5.635, 22.43], [9.406, 2.996, 18.781], [9.377, 4.222, 22.915], [9.37, 5.597, 24.382], [3.443, 5.132, 18.417], [5.858, 5.011, 20.632], [9.379, 0.345, 24.392], [5.874, 0.345, 24.395], [5.871, 9.475, 22.922], [3.98, 5.795, 20.337], [4.12, 0.383, 22.438], [6.382, 9.57, 16.895], [0.626, 3.108, 22.633], [4.117, 6.886, 24.016], [2.374, 4.225, 22.919], [0.652, 0.637, 20.3], [0.625, 0.385, 22.434], [0.62, 8.359, 22.626], [5.877, 2.788, 24.442], [2.366, 8.038, 24.445], [9.381, 4.436, 20.787], [2.172, 7.004, 20.404], [5.798, 1.699, 20.948], [4.125, 1.638, 24.022], [5.418, 7.012, 16.977], [8.868, 7.72, 17.173], [9.438, 6.99, 20.44], [2.376, 2.787, 24.449], [5.872, 8.035, 24.444], [0.446, 6.36, 15.577], [8.363, 3.633, 13.792], [7.619, 6.888, 24.011], [3.186, 0.446, 15.066], [7.616, 5.634, 22.426], [5.831, 8.86, 18.74], [9.372, 9.476, 22.918], [0.626, 1.636, 24.022], [7.317, 2.628, 19.202], [8.898, 1.718, 17.335], [7.26, 6.067, 17.224], [7.628, 3.108, 22.628], [9.367, 8.037, 24.443], [7.826, 10.134, 18.734], [2.38, 4.464, 20.713], [2.37, 9.476, 22.919], [4.119, 8.358, 22.632], [6.22, 1.652, 16.85], [9.377, 1.763, 20.429], [2.37, 5.596, 24.392], [9.375, 2.788, 24.449], [9.318, 9.739, 20.826], [0.62, 6.889, 24.016], [2.426, 1.792, 20.415], [4.537, 9.039, 15.274], [3.815, 6.249, 17.119], [4.384, 2.469, 18.864], [0.825, 2.566, 12.45], [10.112, 10.382, 15.024], [2.308, 1.814, 15.469], [0.575, 7.282, 18.383], [2.866, 7.731, 17.157], [8.395, 4.966, 18.461], [7.602, 0.5, 16.972], [5.938, 2.876, 18.087], [4.042, 9.957, 18.71], [7.218, 7.293, 19.098], [7.851, 5.758, 15.374], [8.429, 10.461, 15.424], [8.187, 1.477, 12.305], [0.577, 1.38, 14.915], [6.0, 4.478, 17.398], [2.398, 2.769, 16.866], [10.566, 7.62, 16.711], [4.421, 7.518, 19.461]]}, "run_times": ["melt and quench of 2 cells with the learned potential PET-MAD, 64 runs (166 atoms): 2,185 to 6,612 s each on 4 vCPUs (AMD EPYC, Intel Xeon).", "r²SCAN relaxation, 128 runs (166 atoms): 106 to 1,053 s each on 16 vCPUs (AMD EPYC, Intel Xeon).", "HSE06 single point, 4 runs (166 atoms): 388 to 528 s each on 16 vCPUs (AMD EPYC)."]}